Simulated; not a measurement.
{"formula": "DyMoO4Cl", "space_group": "C2/m", "property": "barrier to an ion's migration", "of": {"ion": "Cl", "charge": -1, "mechanism": "vacancy", "path": "the easiest"}, "method": {"name": "r²SCAN in a supercell, on paths from nudged elastic bands in the learned potential PET-OMat", "program": "Our DFT code, with UPET 0.3.1 and ASE 3.30 for the paths", "known_error": "For halide vacancies in seven simple salts in our tests, plain r²SCAN missed measured barriers by about 0.15 eV on average, and made the fluorides' too low; the highest of those barriers is about 1.0 eV."}, "notes": ["The barrier is the least energy, above the lowest form of one isolated vacancy, at which the hops that were found join into an endless path. The energy to make the vacancy, its binding to other defects, and zero-point motion are left out.", "The supercell has 56 atoms and repeats every 9.9 Å, with the crystal's lattice held. The vacancy is made by removing Cl⁻, against a uniform background charge, so no polaron goes with it.", "The potential's own figures come from structures that the learned potential PET-OMat relaxed and DFT didn't. The potential was trained on PBE, and has no notion of charge.", "The search follows a limited number of forms and hops, and can miss a lower path.", "Fixed settings of the search for hops, unless a run says otherwise: BFGS relaxes the defect's forms to 0.015 eV/Å or for 150 steps, whichever comes first. Each hop is first relaxed halfway along, in up to 5 of the roomiest ways past the atoms in between. Only hops that may bear on a barrier, and a few more, get a band, by one of those ways. Another way gets one only if its middle lies below that band's top, so a lower way can be missed. A band starts with 5 to 9 images between its ends, and has springs of 1 eV/Å² and the improved tangent. FIRE moves it to 0.3 eV/Å or for 25 steps, and then, with its top image climbing and looser limits for the others, to 0.04 eV/Å or for 80 steps. A band that passes a resting place is split there. A top image that hasn't settled is then moved on its own, by BFGS. A hop is given up if its ends relax to other places, if over 0.12 eV/Å is left on its top image, or if an atom jumps over 2.2 Å between images. In a larger cell BFGS relaxes each form and saddle to 0.01 eV/Å or for 110 steps, with a saddle kept from moving along its unstable mode, or along its band if none is found. It counts as lost there if its fastest atom's distance to one of its 4 nearest neighbours changes by over 0.3 Å. Any band still running 120 minutes into the search is stopped, and so is any relaxation at 180 minutes.", "Fixed settings of the denser bands in PET-OMat: up to 12 hops that still have no saddle, and may decide the easiest path or the barrier that was asked for, get such bands from two starts, and keep the lower. Those have 7 to 35 images between their ends, whatever number the run has set, and springs of 5 eV/Å². FIRE moves them whole for up to 250 steps, and only then do their top images climb, by BFGS. They are given up 220 minutes into the search, and in this potential the search's other two limits on time are 180 minutes longer than usual.", "Fixed settings of DFT's correction of a hop: it takes up to 10 quasi-Newton steps, which start from the potential's force constants and move no atom over 0.2 Å. They end once the next is predicted to change the energy by under 0.02 eV, or 0.06 after the last that is allowed, and that change is added. A saddle whose first forces reach 0.15 eV/Å (rms) is also tested by a step off it, if any step is left.", "The remaining notes are on the crystal's structure and ground state.", "Dy is calculated as trivalent, with its 4f electrons held in the core, so their moment and levels are left out. Its PAW file is pslibrary's, regenerated with an added f projector that was set by agreement with VASP.", "The gap in r²SCAN is usually too narrow, but the 4f levels that are left out, above all Pr's and Tb's, can really lie inside a wide gap, and make the real one narrower still."], "caution": "Some of these results are doubtful; see the notes after them.", "structure": {"cell": {"a": 10.223, "b": 7.224, "c": 6.82, "beta": 107.25}, "sites": [["Dy", "4i", 0.2229, 0, 0.1105], ["Mo", "4i", 0.3625, 0, 0.7315], ["O", "4i", 0.2953, 0, 0.4654], ["O", "4i", 0.4584, 0, 0.2007], ["O", "8j", 0.1997, 0.3106, 0.1529], ["Cl", "4i", 0.0092, 0, 0.7636]], "relaxed_in": "r²SCAN", "starting_structure": "a calculated one from the Materials Project"}, "values": {"barrier_eV": 1.15, "path_crosses_the_crystal": "along c", "hops_calculated_in_DFT": [{"between": "two Cl sites", "length_Å": 3.54, "direction": "along c", "saddle_above_the_lowest_form_eV": 1.15}], "neighbours_of_the_moving_ion": {"at_the_limiting_saddle": "1 Mo at 2.76 Å and 4 O at 2.91 to 3.36 Å", "nearest_other_atom_there": "Dy at 3.78 Å", "nearest_Mo_there_had_they_not_moved": "2.96 Å", "nearest_Mo_when_it_is_on_its_lattice_site": "4 at 3.68 to 4.27 Å"}, "by_the_learned_potential_alone": {"barrier_without_size_correction_eV": 1.07, "energies_along_the_limiting_hop_without_size_correction_eV": [0.0, 0.28, 0.73, 0.99, 1.07, 0.95, 0.64, 0.2, 0.0], "limiting_hop_bows_by_Å": 0.7}}, "ground_state": {"method": "r²SCAN", "program": "our DFT code", "energy_above_hull_meV_per_atom": 0, "magnetic_order_without_4f_moments": "none"}, "notes_on_the_results": {"notes": ["The path also needs 1 other kind of hop, with a lower saddle, which this calculation left to the potential.", "The barrier isn't corrected for the strain between the defect and its periodic copies, which is often worth 0.1 eV. The potential's correction, from a cell of 280 atoms (16.1 Å), wasn't applied, since its energies shift there against each other by up to 0.14 eV, which for an anion's vacancy may come from a change of its charge in the potential, and not from strain.", "On the potential's vacancy and saddle, r²SCAN found forces of 0.15 eV/Å (rms). Relaxing them in r²SCAN moved atoms by up to 0.16 Å. That took 1 step for the vacancy and 1 step for the saddle.", "Of 4 candidate hops, the potential has a finished band for each. With no correction for the cell's size, it has the limiting hop's top at 1.07 eV. The lowest hops that this calculation left to the potential are one of 3.29 Å in the ac plane, with its top at 0.11 eV; one of 6.19 Å along ⟨111⟩, at 1.91 eV; one of 6.26 Å along ⟨110⟩, at 2.50 eV.", "Joining hops into one network in all three directions takes 1.93 eV, by a calculation that rests partly on structures which only the potential relaxed. The search tries no hop longer than 6.3 Å, and the 1.93 eV hop is nearly that long, so it may have missed a lower path.", "To the potential this lattice is squeezed, with a mean pressure of 1.9 GPa, which can shift its own values. PET-OMat learned the oxides and fluorides of Mo with a Hubbard U.", "In the supercell the potential has 1.07 eV for the saddle that limits its own easiest path, and on the same structures, with no atom moved, a second potential, MACE-MPA-0, has 1.06 eV."]}, "run_times": {"this_property": ["The learned potential PET-OMat, relaxations and nudged elastic bands for a vacancy's hops, then single points of the smaller cell in MACE-MPA-0 (55 atoms, at least 4 paths, minima and saddles relaxed again with 279 atoms): 12 min on 16 vCPUs (AMD EPYC).", "The learned potential PET-OMat, finite-difference Hessian to precondition DFT's steps, 2 runs (55 atoms): 31 to 33 s each on 4 vCPUs (Intel Xeon).", "Our DFT code, r²SCAN single point, 5 runs (55 atoms, 1 k-point, charged cell): 17 to 22 s each on 4 vCPUs (AMD EPYC), summing to 96 s.", "Together these used 3.3 vCPU-hours."]}}